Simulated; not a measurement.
{"formula": "AgSe2", "space_group": "Pnnm", "property": "relaxed structure and formation energy", "method": {"name": "r²SCAN", "program": "dft", "known_error": "On compounds other than oxides and halides in our tests, it missed measured formation enthalpies by 0.06 eV per atom and volumes by 1.6% on average. Its competing phases and elements may have used one too. Put on one zero, their energies agreed within 0.13 meV per atom in nine of ten, but about one magnetic run in fifty ended in another state."}, "notes": ["A learned potential took the relaxation's first steps, and DFT finished it. No distortion of lower symmetry was looked for, except any that an order of spins or orbitals brings, so the crystal may be unstable against one.", "The hull is built from a list of measured and predicted phases of these elements, in the same method. Most of those were relaxed by a learned potential and then loosely by DFT, which in a few left the potential's cell as it was.", "In our tests the cohesive energies of 22 transition metals missed by 0.4 eV per atom on average, and a compound carries its elements' errors in proportion.", "The states at the Fermi level are averaged over about 0.1 eV.", "The formation energy is relative to fcc Ag and trigonal Se."], "values": {"formation_energy_eV_per_atom": -0.089, "energy_above_hull_meV_per_atom": 0, "cohesive_energy_eV_per_atom": 2.73, "band_gap_eV": 0.0, "states_at_fermi_level_per_eV_per_atom": 0.44, "unenhanced_sommerfeld_coefficient_mJ_per_K2_per_mol_of_atoms": 1.05, "density_g_per_cm3": 6.26, "volume_Å3_per_atom": 23.52, "magnetic_order": "none", "dimensions_of_bonding": 3, "is_polar": false, "nearest_neighbours_Å": {"Se–Se": 2.31, "Ag–Se": 2.75}, "neighbours": {"Ag": "6 Se at 2.75 Å [AgSe₆ octahedron, angles 85 to 95°]", "Se": "1 Se at 2.31 Å and 3 Ag at 2.75 Å"}, "lowest_mixture_of_other_formulas": [{"formula": "Ag2Se", "space_group": "P2_12_12_1", "share_of_atoms": 0.5, "formation_energy_eV_per_atom": -0.132, "structure_is_from": "the Materials Project"}, {"formula": "Se", "share_of_atoms": 0.5}], "energy_above_that_mixture_meV_per_atom": -22}, "structure": {"cell": {"a": 5.275, "b": 6.584, "c": 4.063}, "sites": [["Ag", "2a", 0, 0, 0], ["Se", "4g", 0.1737, 0.3933, 0]], "relaxed_in": "r²SCAN", "before_relaxation": {"source": "a calculated one from the Alexandria database", "space_group": "Pnnm", "cell": {"a": 5.277, "b": 6.647, "c": 4.139}, "sites": [["Ag", "2a", 0, 0, 0], ["Se", "4g", 0.1773, 0.3948, 0]]}}, "notes_on_the_results": {"notes": ["Through its 6 Se, Ag shares edges with 2 Ag, and corners with 8 Ag (Ag–Se–Ag 117°).", "Another structure of this formula, one built by analogy with a form of CuSe₂, in space group Pa-3, lies 1 meV per atom above the crystal, which counts as a tie, and its volume is about 2% smaller.", "The relaxed crystal is itself among the listed phases, one built by analogy with a form of CuSe₂.", "No lower state came from starting with parallel or opposed spins."]}, "run_times": {"relaxation_and_ground_state": ["The learned potential PET-MAD, first guess at the structure, which DFT may not use (6 atoms): 16 s on 4 vCPUs (AMD EPYC).", "r²SCAN single point, 10 runs: from 7 s (6 atoms, 294 k-points, light settings) to 33 s (12 atoms, 120 k-points, spin-polarised, light settings) on 4 vCPUs (AMD EPYC), summing to 2.3 min.", "r²SCAN single point, 3 runs (12 atoms, spin-polarised, light settings): from 10 s (120 k-points) to 14 s (147 k-points) on 16 vCPUs (AMD EPYC), summing to 35 s.", "r²SCAN relaxation (6 atoms, 280 k-points, 5 steps): 21 s on 4 vCPUs (AMD EPYC).", "r²SCAN single point with band energies (6 atoms, 320 k-points, bands at 270 k-points): 8 s on 16 vCPUs (AMD EPYC).", "Together these used 23 vCPU-minutes."]}}